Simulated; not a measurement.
{"formula": "FeSnF4", "space_group": "P-1", "property": "Mössbauer parameters", "of": {"nucleus": "119Sn"}, "method": {"name": "r²SCAN", "program": "dft", "known_error": "In our tests its isomer shifts missed 27 measured ones by 0.12 mm/s on average, and its splittings were typically a quarter off, and too large for tin(II)."}, "notes": ["The parameters are for atoms at rest. Velocities are for the γ ray of 23.87 keV. They are calculated without the U, on the structure and in the magnetic order that r²SCAN+U gave. The splitting has the sign of eQVzz, for the excited level's tabulated quadrupole moment Q of −132 mb (Stone, IAEA, INDC(NDS)-0833, 2021).", "The hyperfine field rests on the calculated magnetic order, leaves out its orbital and dipolar parts, and isn't given as a value. At Sb in Pd₂MnSb it was 15% too large (Phys. Rev. C 13, OSTI 7362589).", "The isomer shift is against CaSnO₃ or SnO₂, from the density at the nucleus by a straight line that is fitted to the measured shifts of 27 sites. How well it ranks similar crystals hasn't been tested.", "Spin–orbit coupling is left out, which can move the gradients at and beside Sn. In our tests it moved some heavy elements' by next to nothing, and Bi's in Bi₂Se₃ by over half.", "The gradients are those of the magnetic state, whose order, uneven filling of the orbitals or slight distortion can give a site a gradient or an asymmetry that the structure's symmetry forbids.", "The remaining notes are on the crystal's structure and ground state.", "In our tests on five chlorides and bromides, the gap in r²SCAN with a U was up to 1.5 eV too narrow. We have tested no fluoride, whose gap may be several eV too narrow.", "r²SCAN+U can choose the wrong magnetic order, or give one to a crystal that really has none."], "caution": "The crystal's structure or ground state is in some doubt; see the notes after the results.", "values": {"sites": {"Sn": {"isomer_shift_mm_per_s": 3.86, "quadrupole_splitting_mm_per_s": 1.59, "Vzz_1e21_V_per_m2": -18.9, "asymmetry": 0.3, "Vzz_axis": "at 26° to its shortest bond (to F)", "contact_hyperfine_field_T": null}}}, "structure": {"cell": {"a": 5.11, "b": 5.433, "c": 6.808, "alpha": 71.26, "beta": 69.96, "gamma": 89.39}, "sites": [["Fe", "1a", 0, 0, 0], ["Fe", "1e", 0.5, 0.5, 0], ["Sn", "2i", 0.2339, 0.7371, 0.5365], ["F", "2i", 0.017, 0.9805, 0.3141], ["F", "2i", 0.1756, 0.4656, 0.3169], ["F", "2i", 0.2311, 0.349, 0.873], ["F", "2i", 0.3699, 0.8368, 0.8727]], "relaxed_in": "r²SCAN+U (U = 2.5 eV on Fe)", "starting_structure": "a calculated one from the Alexandria database"}, "ground_state": {"method": "r²SCAN+U", "program": "dft", "energy_above_hull_meV_per_atom": 17, "magnetic_order": "antiferromagnetic"}, "notes_on_the_results": {"notes": ["At Sn the calculation gives a contact hyperfine field of size 3.9 T.", "By Löwdin's projections, Sn's valence shell holds 1.80 s and 1.08 p electrons, of which the p orbital along the axis of Vzz holds 0.46 electrons, and the two across it 0.31 each on average. These counts move charge from anions to cations, so they compare only between sites with like neighbours, and to about 0.03 electron. In our tests an imbalance of under 0.2 electron followed the gradient poorly. In a few test crystals an s electron was worth about +3.6 mm/s of shift, and a p electron −0.4.", "The remaining notes are on the crystal's structure and ground state.", "The electrons with a U may settle in several states, and this is the lowest that a search found in this cell."]}, "run_times": {"this_property": ["r²SCAN single point, 3 runs (24 atoms, spin-polarised): from 29 s (32 k-points) to 91 s (128 k-points) on 16 vCPUs (AMD EPYC), summing to 3.3 min.", "r²SCAN single point with electric field gradients (24 atoms, 128 k-points, spin-polarised): 75 s on 16 vCPUs (AMD EPYC).", "Together these used 72 vCPU-minutes."]}}